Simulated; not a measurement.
{"material": "CaZrO₃/KNbO₃ on CaZrO₃(001)", "family": "junctions of perovskite oxides", "design": {"substrate": "CaZrO3", "face": "001", "first": "CaZrO3", "second": "KNbO3"}, "junction": "CaZrO₃/KNbO₃ on CaZrO₃(001)", "structure": "perovskite", "substrate": "CaZrO₃", "face": "(001)", "method": {"program": "dft", "version": "0.2.0 for most permittivities and relaxations of superlattices", "settings": "PAW at 520 eV. Each layer is relaxed in r²SCAN as a strained bulk crystal. Its band edges are those of a dielectric-dependent hybrid, which is PBE0 with its share of exact exchange set once to the inverse of the layer's electronic permittivity in r²SCAN. r²SCAN adds the shifts from a finer k-mesh and from spin–orbit coupling. The potentials at the atoms of an r²SCAN superlattice line up the two layers, whose middles are held while the interfaces relax, and the barriers are the mean of its two interfaces'."}, "check_against_measurements": {"summary": "The barrier for holes was compared with five measured junctions (Schafranek et al., 2011; Treske et al., 2015; Baniecki et al., 2017; Kim et al., 2019; Hoffmann et al., 2026), which are too few for a verdict. Two of the five are photoemission values that their authors think 0.3 and 0.4 eV too small, and two more junctions were left out since laboratories disagree. Its mean error was 0.58 eV in a value, more than the measured values' mean size of 0.34 eV, and 0.43 eV in a change between two junctions, which beats predicting no change (0.73 eV) only through one of the five. Two barriers calculated as 1.1 eV were measured as 0.16 and 0.30 eV, and one calculated as −0.54 eV as 0.15 eV. HSE06, which hadn't been chosen beforehand, did better on the same five, with 0.37 eV in a value and 0.16 eV in a change. The barrier for electrons did worse than predicting no change, with a mean error of 1.2 eV on six junctions, whose values were derived from valence offsets and gaps, or from tunnelling fits that their authors call underestimates (Kim et al., 2017 and 2019; Cho et al., 2021). Alloys and the gaps are unchecked.", "properties": {"barrier for holes": {"bar": "missed, with too few cases, an error in a change of 0.43 eV, against a bar of 0.35 and 0.73 for predicting no change, and an error in a value of 0.58 eV, against a bar of 0.17", "least_change_taken_as_resolved": "0.75 eV"}}, "failed": {"barrier for electrons": "an error in a change of 0.83 eV, against a bar of 0.13 and 0.27 for predicting no change"}}, "warnings": "An alloy is one small ordered cell, the interfaces are undoped, and the atoms don't vibrate. Whether a layer could be grown, or would relax its strain, separate or take another structure, is untested. Each bulk layer keeps a centre of inversion, so a ferroelectric is calculated unpolarised. The superlattice's free planes can polarise. In five junctions with a titanate, barring their moves in the plane changed the r²SCAN line-up by up to 0.05 eV. Relaxed in the DFT code's r²SCAN, eleven alloys' lattice constants lay from 0.1% below to 0.8% above the interpolated ones, so an alloy's strains can be out by that much. Two B cations in equal amounts are in rock-salt order, whose gap may be far from a random alloy's. The layers share an AO plane at one interface and a BO₂ plane at the other, and the barriers are the mean of the two. Those planes leave no charge even where the cations' valences differ, so any electron gas is left out.", "definitions": "The barrier for electrons is the second layer's conduction edge less the first's, and that for holes is the first's valence edge less the second's. Of the four methods, the last is the result, and the only one that the check against measurements speaks of. The substrate only sets the lattice in the plane. Strain is positive under tension, against a lattice that in an alloy is interpolated linearly between calculated ones.", "barriers_from_the_first_layer_into_the_second_eV": {"r²SCAN": {"electrons": -2.398, "holes": -0.173}, "HSE06": {"electrons": -2.552, "holes": -0.203}, "dielectric-dependent hybrid": {"electrons": -2.702, "holes": -0.554}, "that hybrid with spin–orbit coupling": {"electrons": -2.739, "holes": -0.548}}, "calculated_alignment": "straddling (type I)", "layers": [{"material": "CaZrO₃", "is_an_ordered_model_of_an_alloy": false, "strains_along_the_cell_vectors_in_the_plane_percent": [0.0, 0.0], "principal_strains_in_the_plane_percent": [-0.0, -0.0], "strain_along_the_growth_percent": -0.02, "mean_bonds_A": {"Zr–O": 2.099}, "mean_B_O_B_angles_degrees": {"in the plane": 146.1, "across the plane": 144.3}, "electronic_permittivity_r2scan": 4.26, "share_of_exact_exchange": 0.235, "orbitals_of_the_edges_r2scan": {"valence": {"O 2p": 0.99, "Zr 4p": 0.01}, "conduction": {"O 2p": 0.031, "Zr 4d": 0.968}}, "gap_eV": {"r²SCAN": 4.497, "HSE06": 5.56, "dielectric-dependent hybrid": 6.168, "that hybrid with spin–orbit coupling": 6.155}, "structure_before_relaxing_A": {"symbols": ["O", "O", "O", "O", "O", "O", "O", "O", "O", "O", "O", "O", "Zr", "Zr", "Zr", "Zr", "Ca", "Ca", "Ca", "Ca"], "cell": [[5.671, 0.0, 0.0], [0.0, 5.671, 0.0], [0.0, 0.0, 8.02]], "positions": [[1.275975, 1.559525, -0.2005], [4.111475, 1.275975, 0.2005], [1.559525, 4.395025, -0.2005], [4.395025, 4.111475, 0.2005], [0.28355, 0.0, 2.005], [2.55195, 2.8355, 2.005], [1.275975, 1.559525, 4.2105], [4.111475, 1.275975, 3.8095], [1.559525, 4.395025, 4.2105], [4.395025, 4.111475, 3.8095], [-0.28355, 0.0, 6.015], [3.11905, 2.8355, 6.015], [0.0, 0.0, 0.0], [2.8355, 2.8355, 0.0], [0.0, 0.0, 4.01], [2.8355, 2.8355, 4.01], [2.8355, 0.0, 2.005], [0.0, 2.8355, 2.005], [2.8355, 0.0, 6.015], [0.0, 2.8355, 6.015]]}, "structure_after_relaxing_A": {"symbols": ["O", "O", "O", "O", "O", "O", "O", "O", "O", "O", "O", "O", "Zr", "Zr", "Zr", "Zr", "Ca", "Ca", "Ca", "Ca"], "cell": [[5.671, 0.0, 0.0], [0.0, 5.671, 0.0], [0.0, 0.0, 8.018091]], "positions": [[1.128148, 1.7058, 7.564826], [3.963648, 1.1297, 0.453265], [1.707352, 4.5413, 7.564826], [4.542852, 3.9652, 0.453265], [0.603674, 0.229431, 2.004523], [2.231826, 3.064931, 2.004523], [1.128148, 1.7058, 4.46231], [3.963648, 1.1297, 3.555781], [1.707352, 4.5413, 4.46231], [4.542852, 3.9652, 3.555781], [5.067326, -0.229431, 6.013568], [3.439174, 2.606069, 6.013568], [0.0, 0.0, -0.0], [2.8355, 2.8355, -0.0], [0.0, 0.0, 4.009045], [2.8355, 2.8355, 4.009045], [2.89674, -0.261351, 2.004523], [-0.06124, 2.574149, 2.004523], [2.77426, 0.261351, 6.013568], [0.06124, 3.096851, 6.013568]]}}, {"material": "KNbO₃", "is_an_ordered_model_of_an_alloy": false, "strains_along_the_cell_vectors_in_the_plane_percent": [0.34, 0.34], "principal_strains_in_the_plane_percent": [0.34, 0.34], "strain_along_the_growth_percent": -0.12, "mean_bonds_A": {"Nb–O": 2.002}, "mean_B_O_B_angles_degrees": {"in the plane": 180.0, "across the plane": 180.0}, "electronic_permittivity_r2scan": 5.75, "share_of_exact_exchange": 0.174, "orbitals_of_the_edges_r2scan": {"valence": {"O 2p": 1.0}, "conduction": {"Nb 4d": 1.0}}, "gap_eV": {"r²SCAN": 1.926, "HSE06": 2.804, "dielectric-dependent hybrid": 2.911, "that hybrid with spin–orbit coupling": 2.868}, "structure_before_relaxing_A": {"symbols": ["O", "O", "O", "O", "O", "O", "O", "O", "O", "O", "O", "O", "Nb", "Nb", "Nb", "Nb", "K", "K", "K", "K"], "cell": [[5.671, 0.0, 0.0], [0.0, 5.671, 0.0], [0.0, 0.0, 7.975923]], "positions": [[1.275975, 1.559525, -0.199426], [4.111475, 1.275975, 0.199426], [1.559525, 4.395025, -0.199426], [4.395025, 4.111475, 0.199426], [0.28351, 0.0, 1.993981], [2.55199, 2.8355, 1.993981], [1.275975, 1.559525, 4.187388], [4.111475, 1.275975, 3.788535], [1.559525, 4.395025, 4.187388], [4.395025, 4.111475, 3.788535], [-0.28351, 0.0, 5.981943], [3.11901, 2.8355, 5.981943], [0.0, 0.0, 0.0], [2.8355, 2.8355, 0.0], [0.0, 0.0, 3.987962], [2.8355, 2.8355, 3.987962], [2.8355, 0.0, 1.993981], [0.0, 2.8355, 1.993981], [2.8355, 0.0, 5.981943], [0.0, 2.8355, 5.981943]]}, "structure_after_relaxing_A": {"symbols": ["O", "O", "O", "O", "O", "O", "O", "O", "O", "O", "O", "O", "Nb", "Nb", "Nb", "Nb", "K", "K", "K", "K"], "cell": [[5.671, 0.0, 0.0], [0.0, 5.671, 0.0], [0.0, 0.0, 7.98212]], "positions": [[1.417766, 1.417753, 7.982119], [4.253266, 1.417747, 1e-06], [1.417734, 4.253253, 7.982119], [4.253234, 4.253247, 1e-06], [6e-06, 1.4e-05, 1.99553], [2.835494, 2.835514, 1.99553], [1.417766, 1.417753, 3.991061], [4.253266, 1.417747, 3.991059], [1.417734, 4.253253, 3.991061], [4.253234, 4.253247, 3.991059], [5.670994, -1.4e-05, 5.98659], [2.835506, 2.835486, 5.98659], [-0.0, -0.0, 0.0], [2.8355, 2.8355, 0.0], [-0.0, -0.0, 3.99106], [2.8355, 2.8355, 3.99106], [2.835521, -4e-06, 1.99553], [-2.1e-05, 2.835496, 1.99553], [2.835479, 4e-06, 5.98659], [2.1e-05, 2.835504, 5.98659]]}}], "superlattice": {"thicknesses_A": {"CaZrO₃": 22.0, "KNbO₃": 25.9}, "atoms_held": [1, 3, 6, 8, 11, 14, 17, 20, 23, 26, 29, 31, 34, 36, 39, 42, 45, 48, 51, 53, 56, 59, 63, 66, 70, 73, 76, 79, 82, 85, 89, 92, 95, 98, 102, 105, 108, 111, 115, 118], "structure_before_relaxing_A": {"symbols": ["O", "O", "O", "O", "O", "O", "O", "O", "O", "O", "O", "O", "O", "O", "O", "O", "O", "O", "O", "O", "O", "O", "O", "O", "O", "O", "O", "O", "O", "O", "O", "O", "O", "Zr", "Zr", "Zr", "Zr", "Zr", "Zr", "Zr", "Zr", "Zr", "Zr", "Zr", "Ca", "Ca", "Ca", "Ca", "Ca", "Ca", "Ca", "Ca", "Ca", "Ca", "Ca", "O", "O", "O", "O", "O", "O", "O", "O", "O", "O", "O", "O", "O", "O", "O", "O", "O", "O", "O", "O", "O", "O", "O", "O", "O", "O", "O", "O", "O", "O", "O", "O", "O", "O", "O", "O", "O", "O", "O", "Nb", "Nb", "Nb", "Nb", "Nb", "Nb", "Nb", "Nb", "Nb", "Nb", "Nb", "Nb", "Nb", "K", "K", "K", "K", "K", "K", "K", "K", "K", "K", "K", "K", "K"], "cell": [[5.671, 0.0, 0.0], [0.0, 5.671, 0.0], [0.0, 0.0, 47.99164]], "positions": [[1.128148, 1.7058, 47.538375], [1.128148, 1.7058, 7.564826], [1.128148, 1.7058, 15.582917], [3.963648, 1.1297, 8.471356], [3.963648, 1.1297, 16.489447], [1.707352, 4.5413, 47.538375], [1.707352, 4.5413, 7.564826], [1.707352, 4.5413, 15.582917], [4.542852, 3.9652, 8.471356], [4.542852, 3.9652, 16.489447], [0.603674, 0.229431, 2.004523], [0.603674, 0.229431, 10.022614], [0.603674, 0.229431, 18.040705], [2.231826, 3.064931, 2.004523], [2.231826, 3.064931, 10.022614], [2.231826, 3.064931, 18.040705], [1.128148, 1.7058, 4.46231], [1.128148, 1.7058, 12.480401], [1.128148, 1.7058, 20.498492], [3.963648, 1.1297, 3.555781], [3.963648, 1.1297, 11.573872], [3.963648, 1.1297, 19.591963], [1.707352, 4.5413, 4.46231], [1.707352, 4.5413, 12.480401], [1.707352, 4.5413, 20.498492], [4.542852, 3.9652, 3.555781], [4.542852, 3.9652, 11.573872], [4.542852, 3.9652, 19.591963], [5.067326, 5.441569, 6.013568], [5.067326, 5.441569, 14.031659], [3.439174, 2.606069, 6.013568], [3.439174, 2.606069, 14.031659], [3.439174, 2.606069, 22.04975], [0.0, 0.0, 0.0], [0.0, 0.0, 8.018091], [0.0, 0.0, 16.036182], [2.8355, 2.8355, 8.018091], [2.8355, 2.8355, 16.036182], [0.0, 0.0, 4.009045], [0.0, 0.0, 12.027136], [0.0, 0.0, 20.045227], [2.8355, 2.8355, 4.009045], [2.8355, 2.8355, 12.027136], [2.8355, 2.8355, 20.045227], [2.89674, 5.409649, 2.004523], [2.89674, 5.409649, 10.022614], [2.89674, 5.409649, 18.040705], [5.60976, 2.574149, 2.004523], [5.60976, 2.574149, 10.022614], [5.60976, 2.574149, 18.040705], [2.77426, 0.261351, 6.013568], [2.77426, 0.261351, 14.031659], [0.06124, 3.096851, 6.013568], [0.06124, 3.096851, 14.031659], [0.06124, 3.096851, 22.04975], [1.417766, 1.417753, 24.045279], [1.417766, 1.417753, 32.027399], [1.417766, 1.417753, 40.009519], [4.253266, 1.417747, 24.045281], [4.253266, 1.417747, 32.027401], [4.253266, 1.417747, 40.009521], [4.253266, 1.417747, 1e-06], [1.417734, 4.253253, 24.045279], [1.417734, 4.253253, 32.027399], [1.417734, 4.253253, 40.009519], [4.253234, 4.253247, 24.045281], [4.253234, 4.253247, 32.027401], [4.253234, 4.253247, 40.009521], [4.253234, 4.253247, 1e-06], [6e-06, 1.4e-05, 26.04081], [6e-06, 1.4e-05, 34.02293], [6e-06, 1.4e-05, 42.00505], [2.835494, 2.835514, 26.04081], [2.835494, 2.835514, 34.02293], [2.835494, 2.835514, 42.00505], [1.417766, 1.417753, 28.036341], [1.417766, 1.417753, 36.018461], [1.417766, 1.417753, 44.000581], [4.253266, 1.417747, 28.036339], [4.253266, 1.417747, 36.018459], [4.253266, 1.417747, 44.000579], [1.417734, 4.253253, 28.036341], [1.417734, 4.253253, 36.018461], [1.417734, 4.253253, 44.000581], [4.253234, 4.253247, 28.036339], [4.253234, 4.253247, 36.018459], [4.253234, 4.253247, 44.000579], [5.670994, 5.670986, 22.04975], [5.670994, 5.670986, 30.03187], [5.670994, 5.670986, 38.01399], [5.670994, 5.670986, 45.99611], [2.835506, 2.835486, 30.03187], [2.835506, 2.835486, 38.01399], [2.835506, 2.835486, 45.99611], [0.0, 0.0, 24.04528], [0.0, 0.0, 32.0274], [0.0, 0.0, 40.00952], [2.8355, 2.8355, 24.04528], [2.8355, 2.8355, 32.0274], [2.8355, 2.8355, 40.00952], [2.8355, 2.8355, 0.0], [0.0, 0.0, 28.03634], [0.0, 0.0, 36.01846], [0.0, 0.0, 44.00058], [2.8355, 2.8355, 28.03634], [2.8355, 2.8355, 36.01846], [2.8355, 2.8355, 44.00058], [2.835521, 5.670996, 26.04081], [2.835521, 5.670996, 34.02293], [2.835521, 5.670996, 42.00505], [5.670979, 2.835496, 26.04081], [5.670979, 2.835496, 34.02293], [5.670979, 2.835496, 42.00505], [2.835479, 4e-06, 22.04975], [2.835479, 4e-06, 30.03187], [2.835479, 4e-06, 38.01399], [2.835479, 4e-06, 45.99611], [2.1e-05, 2.835504, 30.03187], [2.1e-05, 2.835504, 38.01399], [2.1e-05, 2.835504, 45.99611]]}, "structure_after_relaxing_A": {"symbols": ["O", "O", "O", "O", "O", "O", "O", "O", "O", "O", "O", "O", "O", "O", "O", "O", "O", "O", "O", "O", "O", "O", "O", "O", "O", "O", "O", "O", "O", "O", "O", "O", "O", "Zr", "Zr", "Zr", "Zr", "Zr", "Zr", "Zr", "Zr", "Zr", "Zr", "Zr", "Ca", "Ca", "Ca", "Ca", "Ca", "Ca", "Ca", "Ca", "Ca", "Ca", "Ca", "O", "O", "O", "O", "O", "O", "O", "O", "O", "O", "O", "O", "O", "O", "O", "O", "O", "O", "O", "O", "O", "O", "O", "O", "O", "O", "O", "O", "O", "O", "O", "O", "O", "O", "O", "O", "O", "O", "O", "Nb", "Nb", "Nb", "Nb", "Nb", "Nb", "Nb", "Nb", "Nb", "Nb", "Nb", "Nb", "Nb", "K", "K", "K", "K", "K", "K", "K", "K", "K", "K", "K", "K", "K"], "cell": [[5.671, 0.0, 0.0], [0.0, 5.671, 0.0], [0.0, 0.0, 47.99164]], "positions": [[1.223589, 1.718184, 47.902369], [1.128148, 1.7058, 7.564826], [1.128287, 1.695654, 15.550593], [3.963648, 1.1297, 8.471356], [3.933056, 1.115619, 16.466474], [1.704072, 4.491257, 47.917966], [1.707352, 4.5413, 7.564826], [1.686401, 4.535515, 15.590704], [4.542852, 3.9652, 8.471356], [4.527149, 3.974725, 16.528344], [0.52136, 0.210269, 2.03524], [0.603674, 0.229431, 10.022614], [0.571014, 0.287306, 18.030976], [2.334364, 3.004167, 2.001741], [2.231826, 3.064931, 10.022614], [2.23575, 3.01261, 18.023098], [1.132373, 1.684621, 4.465624], [1.128148, 1.7058, 12.480401], [0.973716, 1.841658, 20.463976], [3.917712, 1.072302, 3.580542], [3.963648, 1.1297, 11.573872], [3.956273, 1.185715, 19.582765], [1.702799, 4.518892, 4.442668], [1.707352, 4.5413, 12.480401], [1.678036, 4.56813, 20.202749], [4.583767, 3.908567, 3.585634], [4.542852, 3.9652, 11.573872], [4.492892, 4.009323, 19.765103], [5.053981, 5.429427, 6.024188], [5.067326, 5.441569, 14.031659], [3.448558, 2.594467, 6.018374], [3.439174, 2.606069, 14.031659], [3.203142, 2.815855, 22.13475], [0.012383, -0.041227, 0.042364], [0.0, 0.0, 8.018091], [-0.020665, 0.019228, 16.028444], [2.8355, 2.8355, 8.018091], [2.826975, 2.834279, 16.02693], [-0.027944, -0.004505, 4.034525], [0.0, 0.0, 12.027136], [0.020835, 0.035977, 20.005936], [2.856491, 2.825183, 4.029025], [2.8355, 2.8355, 12.027136], [2.744401, 2.815084, 20.018707], [2.838991, 5.426729, 1.958569], [2.89674, 5.409649, 10.022614], [2.859111, 5.40884, 18.06599], [5.632225, 2.597636, 1.960322], [5.60976, 2.574149, 10.022614], [5.569696, 2.625022, 18.122322], [2.761348, 0.256341, 6.001876], [2.77426, 0.261351, 14.031659], [0.068352, 3.092168, 6.006293], [0.06124, 3.096851, 14.031659], [-0.079739, 3.116664, 22.066122], [1.401833, 1.418293, 23.92535], [1.417766, 1.417753, 32.027399], [1.422277, 1.46489, 40.002762], [4.288936, 1.409883, 24.136812], [4.253266, 1.417747, 32.027401], [4.248268, 1.465156, 40.015622], [4.030788, 1.319934, 0.392089], [1.394516, 4.166628, 23.918598], [1.417734, 4.253253, 32.027399], [1.418458, 4.295104, 40.000551], [4.260071, 4.227762, 24.182535], [4.253234, 4.253247, 32.027401], [4.253673, 4.295951, 40.013682], [4.401135, 4.067726, 0.415234], [0.09239, -0.036806, 26.05337], [6e-06, 1.4e-05, 34.02293], [0.022081, 0.011057, 41.989607], [2.788945, 2.79354, 26.054227], [2.835494, 2.835514, 34.02293], [2.814029, 2.852903, 42.010543], [1.426508, 1.382994, 28.069963], [1.417766, 1.417753, 36.018461], [1.417775, 1.412295, 44.028758], [4.276126, 1.381531, 28.021298], [4.253266, 1.417747, 36.018459], [4.25617, 1.417723, 43.951829], [1.437166, 4.218918, 28.066561], [1.417734, 4.253253, 36.018461], [1.432129, 4.238265, 44.030835], [4.257196, 4.219058, 28.021574], [4.253234, 4.253247, 36.018459], [4.247804, 4.243663, 43.952225], [5.482276, 5.490413, 22.156621], [5.668256, 5.651277, 30.035017], [5.670994, 5.670986, 38.01399], [5.567437, 5.665163, 45.943205], [2.853925, 2.81652, 30.036043], [2.835506, 2.835486, 38.01399], [2.961344, 2.842861, 46.033781], [-0.000784, 0.146815, 24.056583], [0.0, 0.0, 32.0274], [0.000743, -0.120757, 40.020208], [2.864666, 2.970735, 24.051153], [2.8355, 2.8355, 32.0274], [2.833091, 2.718652, 39.999669], [2.763827, 2.817244, 0.013481], [0.018532, 0.133548, 28.044004], [0.0, 0.0, 36.01846], [-0.004488, 0.158505, 44.013383], [2.843676, 2.968993, 28.041766], [2.8355, 2.8355, 36.01846], [2.847615, 2.987829, 43.978117], [2.849049, 5.735515, 26.066448], [2.835521, 5.670996, 34.02293], [2.833927, 5.688277, 41.996445], [5.690813, 2.89989, 26.075548], [5.670979, 2.835496, 34.02293], [5.676066, 2.849432, 41.996498], [2.838408, 0.098438, 22.091807], [2.844437, 0.029645, 30.050335], [2.835479, 4e-06, 38.01399], [2.834444, 0.079761, 45.946095], [0.004413, 2.865305, 30.050078], [2.1e-05, 2.835504, 38.01399], [-0.006575, 2.914577, 45.944959]]}}, "run_times": ["r²SCAN relaxation of a strained layer in the DFT code, 4 runs (20 atoms): 23 to 65 s each on 16 vCPUs (AMD EPYC, Intel Xeon).", "r²SCAN bands and permittivity of a strained layer in the DFT code, 2 runs (20 atoms): 47 to 131 s each on 16 vCPUs (AMD EPYC, Intel Xeon).", "r²SCAN, HSE06, dielectric-dependent hybrid and spin–orbit levels of a strained layer in the DFT code, 2 runs (20 atoms): 59 to 105 s each on 16 vCPUs (AMD EPYC).", "r²SCAN relaxation of the superlattice (120 atoms): 342 s on 16 vCPUs (Intel Xeon)."]}